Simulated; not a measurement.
{"formula": "TiAgAl", "space_group": "Cmcm", "property": "optical response and colour of a metal", "method": {"name": "r²SCAN", "program": "dft", "known_error": "In our tests on 21 metals, its reflectance near 633 nm missed the measured one by 4 percentage points in the median, but by 19 to 28 in copper, TiN and AuAl₂, and in an earlier test by 38 in VN."}, "notes": ["The spectrum is that of independent particles, without local fields or spin–orbit coupling. The free electrons' damping isn't calculated, but taken as 0.1 eV. The transitions between bands are smeared by 0.1 eV, and their lifetimes, which would smooth peaks and dips, are left out.", "A reflectance is a flat surface's at normal incidence, and the colour is that of its mirror reflection in daylight. They and ε are means over polarisations. The film is free-standing and has that mean ε, and the sunlight is AM1.5G. The sphere is far smaller than the wavelength, and a value for a range is a mean over photon energy.", "r²SCAN puts the filled d bands of Ag too high, so any transitions from them begin too low, in a true metal by some tenths of an eV.", "The lowest plasmon is taken as the first energy at which ε₁ rises through zero with an ε₂ under 2, or under 5 if that zero is sharp. The strongest peak of energy loss can lie far higher. Over 8 eV ε₁ often grazes zero, so the plasmon can be many eV wide, and another zero could have counted. Its energy hasn't been tested against measurement."], "values": {"unscreened_plasma_energy_of_free_electrons_eV": 3.49, "least_unscreened_plasma_energy_over_polarisations_eV": 2.01, "polarisation_of_plasmon_and_onset": "along c", "lowest_plasmon_eV": 13.27, "interband_onset_eV": null, "reflectance_percent": {"450 nm": 53, "550 nm": 56, "633 nm": 56, "650 nm": 56}, "permittivity_at_633_nm": {"ε1": 1.8, "ε2": 25}, "interband_ε2": {"0.5 eV": 36, "0.75 eV": 46, "1 eV": 36, "1.25 eV": 26, "1.5 eV": 25, "2 eV": 24, "3 eV": 14, "5 eV": 9.7}, "colour_CIELAB": {"L*": 80, "a*": -2, "b*": 2, "C*": 2}, "sunlight_absorbed_by_an_opaque_piece_percent": 43, "daylight_through_a_10_nm_film_percent": 19, "width_of_hyperbolic_range_eV": 0.0, "absorption_of_a_small_sphere_in_water_um2_per_um3": {"400 to 700 nm": 14, "700 to 1350 nm": 4.9}, "mean_interband_ε2_from_800_to_2500_nm": 34}, "structure": {"cell": {"a": 4.156, "b": 11.805, "c": 3.994}, "sites": [["Ti", "4c", 0, 0.0825, 0.25], ["Ag", "4c", 0, 0.748, 0.25], ["Al", "4c", 0, 0.4187, 0.25]], "relaxed_in": "r²SCAN", "starting_structure": "a calculated one from the Alexandria database"}, "ground_state": {"method": "r²SCAN", "program": "dft", "energy_above_hull_meV_per_atom": 86, "magnetic_order": "none"}, "notes_on_the_results": {"notes": ["The free electrons' plasma energy is 3.49 eV (3.6 along a, 2.0 along b and 4.4 along c). The plasmon is given for light polarised along c, where the crystal conducts best. That polarisation's ε₁ first rises through zero at 1.38 eV, but with an ε₂ of 26 that is too damped to count as a plasmon. The lowest zero that is sharp, or has little loss, is the plasmon at 13.27 eV.", "Up to 8 eV, the mean ε₂ of the transitions between bands has local peaks of 46 at 0.8 eV and 10 at 4.8 eV. For light polarised along c, the ε₂ of the transitions between bands is already over 1 at 0.3 eV, the lowest energy that is looked at, so no onset is given. A clear window, in which it stays under 1 just above the plasmon, is looked for only where the plasmon lies under 5 eV.", "At 633 nm, by axis, ε is 1.9 + 23i along a, 5.4 + 32i along b and −1.9 + 21i along c. Depending on the polarisation, it reflects 55% along a, 59% along b and 56% along c, a contrast of 4 points.", "The absorption of a small sphere of it in water has no strong, clear peak between 0.5 and 5 eV, but rises to 51 μm² per μm³ by 5 eV. The sphere's plasmon needs ε₁ near −3.5 and a small ε₂.", "From 0.3 eV, the lowest energy that is looked at, to 1.38 eV, ε₁ is negative for one polarisation and positive for another, and that is the widest of several such stretches. But to count as hyperbolic it has to be larger in size than ε₂ in both, and no such range is 0.05 eV wide. Within that stretch it comes nearest at 0.49 eV, where ε is −21 + 42i along a, 33 + 48i along b and −33 + 47i along c."]}, "run_times": {"this_property": ["r²SCAN single point with independent-particle optics (6 atoms, 648 k-points, 324-point k-mesh for the optics, 76 bands, k·p interpolation between the k-points): 59 s on 4 vCPUs (Intel Xeon)."]}}